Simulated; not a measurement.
{"title": "The residual resistivity of amorphous Ru72Si18N10", "composition, at.%": {"Ru": 72.1, "Si": 17.9, "N": 10.0}, "series": ["The residual resistivity of amorphous Ru–Si–N with Ru:Si about 4:1", "The residual resistivity of amorphous Ru–Si–N with about 10 at.% N"], "method": "The Kubo–Greenwood formula, summed by our own script on the levels and velocities of plane-wave PAW DFT in VASP 6.6.1, in r²SCAN, PBEsol and LDA, all on structures that PBEsol relaxed at 520 eV on 2×2×2 k-points. Each method has one self-consistent run on each cell, on 8 other inequivalent k-points, at 400 eV, with a Gaussian smearing of 0.1 eV and the PBE PAW datasets N, Si and Ru. The runs have no spin, and no moments were tried. A periodic cell conducts perfectly by itself, so each one's conductivity, as a mean over directions, was summed with an added scattering rate η of 0.1 to 0.5 eV (a Lorentzian's half width), and fitted to 1/(ρ + aη) + cη. The result is the cells' mean ρ, and the extrapolation is our own. The atoms are at rest, so it leaves out phonons, as well as grain boundaries, surfaces, spin–orbit coupling and localisation beyond the cell.", "structures found by": "Three glasses of 140 atoms in a cube were quenched on the learned potential PET-MAD-XS, which has no spin, with every mass set to 40 u. Each random packing was held at 4200 K for 4 ps, cooled to 1260 K at a fixed volume, in 20 ps, and then further at zero pressure. The learned potential PET-MAD relaxed its atoms, and PBEsol then relaxed those and its volume. That is a far faster quench than any real one, and a deposited film may be less dense, differently ordered, partly crystalline or of several phases.", "our tests": "We haven't tested the size of the glass's cell, or the speed of its quench.", "lab check": "This method missed its lab check on glasses. r²SCAN (or PBEsol, for one with moments) was off by a factor of 1.5 on average, where our limit for passing is 1.35, against the measured resistivities of 14 amorphous alloys of transition metals with Si, Al or N. It was too low for 12 of them, and sevenfold too low for the richest in Si. It also put two of Ti with Si in the wrong order, among three pairs that differ only in composition. All were of two elements, only one had N, and none had Cu, Ru, Rh, Ir, B, C, O or two transition metals.", "doubts": ["Some of these results are doubtful; see the notes after them."], "results": {"r²SCAN": {"the residual resistivity, in µΩ·cm": 141, "the same from each cell alone, µΩ·cm": [147, 139, 135], "the same from η of 0.2 to 0.6 eV, µΩ·cm": 138, "states at the Fermi level, per eV and atom": 0.77}, "PBEsol": {"the residual resistivity, in µΩ·cm": 135, "the same from each cell alone, µΩ·cm": [142, 134, 131], "the same from η of 0.2 to 0.6 eV, µΩ·cm": 133, "states at the Fermi level, per eV and atom": 0.82}, "LDA": {"the residual resistivity, in µΩ·cm": 135, "the same from each cell alone, µΩ·cm": [141, 133, 130], "the same from η of 0.2 to 0.6 eV, µΩ·cm": 132, "states at the Fermi level, per eV and atom": 0.82}}, "the methods' range, as % of their mean": 4, "the relaxed cells, in PBEsol": {"density, g/cm³": 10.2, "shortest and typical distance from an atom of the first element to the nearest of the second, Å": {"N–N": [2.48, 2.83], "N–Si": [1.75, 3.03], "N–Ru": [1.87, 1.95], "Si–Si": [2.49, 3.07], "Si–Ru": [2.28, 2.35], "Ru–Ru": [2.38, 2.57]}}, "the first cell": {"vectors, Å": [[12.192, 0.0, 0.0], [0.0, 12.192, 0.0], [0.0, 0.0, 12.192]], "atoms, Å": [["N", 7.83, 9.46, 8.52], ["N", 3.34, 6.56, 4.77], ["N", 2.21, 11.92, 9.72], ["N", 0.65, 4.68, 4.48], ["N", 5.23, 4.17, 2.5], ["N", 8.08, 9.9, 10.95], ["N", 1.41, 7.27, 12.17], ["N", 7.92, 0.09, 9.68], ["N", 11.26, 10.91, 10.85], ["N", 10.38, 8.82, 0.29], ["N", 10.55, 6.06, 0.2], ["N", 7.85, 3.8, 0.92], ["N", 8.0, 7.35, 0.41], ["N", 10.71, 8.52, 8.06], ["Si", 8.04, 11.45, 5.84], ["Si", 11.82, 11.07, 6.27], ["Si", 6.02, 5.6, 6.34], ["Si", 0.94, 2.32, 2.52], ["Si", 5.4, 8.18, 6.8], ["Si", 9.23, 3.36, 7.97], ["Si", 2.8, 3.68, 10.32], ["Si", 7.11, 9.37, 2.54], ["Si", 9.2, 5.0, 2.96], ["Si", 5.36, 7.15, 2.48], ["Si", 5.48, 1.99, 7.47], ["Si", 2.96, 10.33, 6.6], ["Si", 3.67, 1.52, 4.68], ["Si", 1.12, 9.11, 8.59], ["Si", 4.94, 7.85, 10.67], ["Si", 8.47, 7.1, 6.05], ["Si", 8.99, 6.1, 10.05], ["Si", 6.43, 10.58, 11.2], ["Si", 3.22, 9.47, 1.25], ["Si", 4.58, 0.05, 10.96], ["Si", 7.87, 0.74, 3.4], ["Si", 0.84, 2.09, 6.85], ["Si", 3.11, 5.97, 8.98], ["Si", 10.52, 2.34, 11.41], ["Si", 5.62, 2.98, 10.82], ["Ru", 10.71, 2.49, 6.04], ["Ru", 0.98, 8.65, 1.33], ["Ru", 6.15, 1.03, 5.42], ["Ru", 3.64, 8.47, 5.23], ["Ru", 3.66, 3.06, 2.96], ["Ru", 2.85, 7.33, 2.93], ["Ru", 6.85, 0.74, 11.23], ["Ru", 4.23, 11.53, 1.01], ["Ru", 8.47, 9.29, 0.57], ["Ru", 10.14, 0.06, 5.13], ["Ru", 4.11, 1.86, 9.4], ["Ru", 9.6, 3.14, 1.54], ["Ru", 9.33, 11.36, 10.93], ["Ru", 1.11, 10.57, 10.64], ["Ru", 10.13, 6.8, 4.17], ["Ru", 4.52, 3.45, 5.91], ["Ru", 10.49, 5.32, 8.31], ["Ru", 4.67, 9.44, 3.08], ["Ru", 3.89, 11.38, 8.76], ["Ru", 8.81, 11.16, 8.16], ["Ru", 3.74, 5.23, 1.44], ["Ru", 10.99, 0.55, 7.69], ["Ru", 11.98, 3.78, 0.97], ["Ru", 6.6, 10.97, 4.11], ["Ru", 11.2, 3.83, 3.71], ["Ru", 5.12, 4.31, 8.48], ["Ru", 4.06, 11.34, 4.58], ["Ru", 3.77, 9.84, 10.84], ["Ru", 11.3, 9.85, 4.12], ["Ru", 1.6, 1.5, 9.03], ["Ru", 4.47, 1.86, 0.52], ["Ru", 1.34, 7.0, 7.62], ["Ru", 2.35, 3.07, 0.75], ["Ru", 11.2, 10.58, 0.69], ["Ru", 9.37, 11.05, 2.68], ["Ru", 5.95, 4.11, 0.62], ["Ru", 8.05, 7.15, 2.41], ["Ru", 7.55, 5.43, 4.52], ["Ru", 5.31, 10.72, 6.61], ["Ru", 10.17, 9.47, 6.42], ["Ru", 11.28, 6.0, 2.02], ["Ru", 0.03, 11.7, 2.94], ["Ru", 4.33, 5.42, 10.98], ["Ru", 5.54, 6.79, 8.71], ["Ru", 6.94, 11.5, 1.35], ["Ru", 0.73, 5.07, 9.25], ["Ru", 6.25, 3.14, 3.82], ["Ru", 6.39, 7.82, 4.58], ["Ru", 7.19, 2.73, 8.97], ["Ru", 0.94, 9.05, 5.84], ["Ru", 3.75, 5.95, 6.68], ["Ru", 8.81, 8.99, 4.26], ["Ru", 1.42, 4.83, 2.58], ["Ru", 6.19, 6.62, 0.36], ["Ru", 7.49, 9.32, 6.59], ["Ru", 11.5, 7.35, 9.4], ["Ru", 9.22, 0.61, 0.76], ["Ru", 1.87, 7.62, 10.27], ["Ru", 1.6, 11.77, 5.17], ["Ru", 8.57, 1.29, 6.89], ["Ru", 3.16, 1.13, 6.91], ["Ru", 1.46, 6.3, 5.15], ["Ru", 10.4, 1.27, 2.93], ["Ru", 5.56, 9.11, 0.58], ["Ru", 3.37, 7.39, 0.27], ["Ru", 11.24, 10.25, 8.97], ["Ru", 9.71, 4.8, 5.92], ["Ru", 8.7, 5.52, 0.31], ["Ru", 0.3, 1.52, 4.56], ["Ru", 11.63, 7.5, 11.86], ["Ru", 2.59, 0.52, 2.7], ["Ru", 1.49, 11.17, 1.03], ["Ru", 0.28, 7.79, 3.55], ["Ru", 7.12, 1.91, 1.45], ["Ru", 2.25, 0.71, 11.54], ["Ru", 0.64, 2.94, 10.92], ["Ru", 6.34, 0.07, 8.53], ["Ru", 1.31, 11.38, 7.87], ["Ru", 4.8, 5.38, 4.03], ["Ru", 11.75, 0.57, 10.28], ["Ru", 1.58, 5.3, 11.93], ["Ru", 11.1, 7.01, 6.53], ["Ru", 0.11, 4.64, 6.67], ["Ru", 11.52, 2.94, 8.68], ["Ru", 8.92, 7.83, 8.35], ["Ru", 8.26, 3.05, 11.38], ["Ru", 5.88, 9.62, 8.99], ["Ru", 7.76, 5.35, 7.99], ["Ru", 7.23, 3.41, 6.23], ["Ru", 7.39, 8.0, 10.61], ["Ru", 5.29, 0.78, 2.86], ["Ru", 6.83, 5.13, 10.39], ["Ru", 2.66, 3.64, 7.79], ["Ru", 2.07, 9.94, 3.47], ["Ru", 11.02, 4.86, 10.93], ["Ru", 12.0, 1.02, 0.79], ["Ru", 10.45, 8.53, 2.24], ["Ru", 2.01, 3.5, 5.24], ["Ru", 8.79, 2.86, 4.25], ["Ru", 3.52, 8.66, 8.3], ["Ru", 9.38, 1.31, 9.4]]}, "notes_on_the_results": {"doubts": ["Its Si atoms have on average 0.0 N within 2.2 Å. So fast a quench keeps much of the melt's chemical order, and a real film may have more such bonds, and another resistivity."]}, "run_times": ["melting and quenching, on the learned potential PET-MAD-XS, 3 runs (140 atoms): 1,310 to 1,326 s each on 4 vCPUs (AMD EPYC).", "relaxations with the learned potential PET-MAD, and not DFT, 3 runs (140 atoms): 40 to 49 s each on 4 vCPUs (AMD EPYC).", "PBEsol relaxation, in VASP, 6 runs (140 atoms): 841 to 3,948 s each on 32 vCPUs (AMD EPYC).", "r²SCAN single point with optical matrix elements, in VASP, 3 runs (140 atoms): 955 to 1,315 s each on 32 vCPUs (AMD EPYC).", "PBEsol single point with optical matrix elements, in VASP, 3 runs (140 atoms): 579 to 1,161 s each on 32 vCPUs (AMD EPYC).", "LDA single point with optical matrix elements, in VASP, 3 runs (140 atoms): 697 to 1,072 s each on 32 vCPUs (AMD EPYC, Intel Xeon)."]}